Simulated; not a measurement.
{"material": "P6/mmm LaZn₅(0001) on P6₃/mmc Tm(0001)", "family": "joints between two conductors", "design": {"substrate": "Tm", "film": "LaZn5", "fit": 1}, "method": "One abrupt interface between two stoichiometric slabs in vacuum, at 0 K, with the film strained to the substrate. Each crystal was relaxed beforehand in r²SCAN+rVV10 in VASP. The learned potential PET-MAD ranked its faces and endings, and with D3 chose the arrangement, and but for a ferromagnet set the film's thinning and inner displacements and each slab's far face, which DFT holds as they are. r²SCAN+rVV10 in our DFT code (PAW, 480 eV, dipole correction) relaxed up to 6 Å on each side of the interface, and the same atoms of each slab alone, for up to three pairs of endings. The values are those of the pair with the highest work of separation less what its two cuts cost in the potential.", "check_against_measurements": {"summary": "The works were compared with published values for 30 pairs. The 6 pairs of solid elements, whose values rest on estimated surface energies, were 0.27 J/m² off (root mean square), but the 24 of a metal on a carbide, nitride or boride, mostly measured as liquid drops and then raised by 28% (the median by which the solid metals' calculated surface energies exceed their liquids' measured surface tensions), were 1.3 J/m² too high on average, and their differences hardly beat predicting none (1.15 against 1.26 J/m²). The work functions of 41 faces, nearly all of elements, were 0.31 eV off, and 0.11 eV too low on average. Works between other compounds, and the distance, are unchecked. About a fifth of the library was added after this comparison: most of its magnets, ordered alloys and semimetals, every crystal of over 24 atoms, and those with Pr, Nd or a noble gas.", "properties": {"work of separation": {"bar": "missed, with an error in a change of 1.18 J/m², against a bar of 0.45 and 1.44 for predicting no change", "least_change_taken_as_resolved": "1.45 J/m²"}, "contact potential": {"bar": "missed, with an error in a change of 0.41 eV, against a bar of 0.30 and 0.82 for predicting no change", "least_change_taken_as_resolved": "0.45 eV"}}}, "known_limit": "Where our DFT code holds a lanthanide's 4f shell in the core, it uses pslibrary's PAW files with an added f projector. That projector was set by agreement with VASP, so a repeat in VASP isn't wholly independent. Where a line on other endings gives only their values, their warnings weren't printed. Such an ending may have a field, charge in its bands, next to no gap or rearranged atoms, as about half of those in a test of junctions did.", "warnings": ["The 4f electrons of Tm are held in the core, as for a trivalent atom.", "Nothing tests whether the two crystals would react, or whether this interface could be grown. Other faces, endings or oxygen contents can give very different values."], "substrate": {"formula": "Tm", "space_group": "P6_3/mmc", "lattice_lengths_A": [3.548, 3.548, 5.491], "face": "(0001)", "cells_in_the_ending": 1, "outer_planes_before_relaxing": "Tm, Tm at 2.7 Å", "bare_work_function_eV": 3.42}, "film": {"formula": "LaZn5", "space_group": "P6/mmm", "lattice_lengths_A": [5.41, 5.41, 4.183], "face": "(0001)", "cells_in_the_ending": 1, "outer_planes_before_relaxing": "Zn₃, LaZn₂ at 2.1 Å", "bare_work_function_eV": 4.66}, "fit": "3 cells of LaZn₅(0001) on 7 of Tm(0001), with [01-10] along [5-4-10], in 76.3 Å² and 89 atoms; the film is strained by +0.2% and +0.2% in the plane and −0.1% along its normal", "values": {"work_of_separation_J_per_m2": 3.0, "shortest_distance_across_A": 2.81, "contact_potential_eV": 1.24}, "standard_errors": {}, "definitions": {"work_of_separation_J_per_m2": "The energy to part the interface into two relaxed slabs, with the film still strained.", "shortest_distance_across_A": "The shortest distance between an atom of the substrate and one of the film.", "contact_potential_eV": "The film's work function less the substrate's, on the bare faces that join."}, "search": ["the learned potential PET-MAD, with D3's dispersion, relaxed 32 placings of 2 pairs of endings, and has a work of separation of 2.78 J/m² for this one", "Tm ends, before relaxing and in one cell of its face, in Tm, Tm at 2.7 Å", "LaZn₅ ends, before relaxing and in one cell of its face, in Zn₃, LaZn₂ at 2.1 Å", "the potential has no spin, and was given Y in place of Tm"], "other_endings": ["in the same DFT with LaZn₅ ending in LaZn₂, Zn₃ at 2.1 Å, which ranks 0.80 J/m² behind: contact potential +0.36 eV and work of separation 2.19 J/m²"], "bonding": "shortest distance across 2.81 Å (Zn–Tm, the film's atom first); contacts within 1.17 times their covalent radii and 0.7 Å of both atoms' shortest: Zn–Tm 30.1 per nm² at 2.81–3.58 Å", "structure": {"cell_A": [[-1.774, 9.218, 0.0], [-7.096, -6.145, 0.0], [0.0, 0.0, 38.4]], "symbols": "Tm Tm Tm Tm Tm Tm Tm Tm Tm Tm Tm Tm Tm Tm Tm Tm Tm Tm Tm Tm Tm Tm Tm Tm Tm Tm Tm Tm Tm Tm Tm Tm Tm Tm Tm La Zn Zn Zn Zn Zn La Zn Zn Zn Zn Zn La Zn Zn Zn Zn Zn La Zn Zn Zn Zn Zn La Zn Zn Zn Zn Zn La Zn Zn Zn Zn Zn La Zn Zn Zn Zn Zn La Zn Zn Zn Zn Zn La Zn Zn Zn Zn Zn", "substrate_atoms": 35, "positions_from_the_learned_potential_A": [[-3.55, -2.06, 7.02], [-5.32, -1.03, 9.8], [-3.55, -2.05, 12.7], [-5.35, -1.04, 15.57], [-3.57, -2.03, 18.47], [-5.32, 1.01, 7.02], [-7.1, 2.05, 9.8], [-5.32, 1.02, 12.7], [-7.1, 2.11, 15.6], [-5.37, 0.96, 18.32], [-1.77, 1.01, 7.02], [-3.55, 2.05, 9.8], [-1.77, 1.02, 12.7], [-3.5, 2.04, 15.58], [-1.78, 0.99, 18.57], [-3.55, 4.08, 7.02], [-5.32, 5.12, 9.8], [-3.55, 4.1, 12.7], [-5.34, 5.09, 15.67], [-3.48, 4.06, 18.4], [-7.1, 4.08, 7.02], [-7.1, -4.1, 9.8], [-7.1, 4.1, 12.7], [-7.06, -4.12, 15.73], [-6.85, 3.99, 19.01], [-7.1, -2.06, 7.02], [-1.77, 5.12, 9.8], [-7.1, -2.05, 12.7], [-1.75, 5.13, 15.62], [-7.15, -1.99, 18.61], [-1.77, 7.16, 7.02], [-1.77, -1.03, 9.8], [-1.77, 7.17, 12.7], [-1.82, -1.02, 15.59], [-1.78, 7.28, 18.37], [-2.98, -0.2, 31.37], [-1.79, 7.99, 31.38], [-4.16, 5.95, 31.38], [-0.32, 0.31, 29.3], [-7.41, 1.33, 29.3], [-2.98, 6.97, 29.29], [-2.98, -0.2, 27.19], [-1.79, 7.99, 27.2], [-4.16, 5.94, 27.2], [-0.33, 0.3, 25.1], [-7.41, 1.32, 25.1], [-2.96, 6.99, 25.15], [-2.98, -0.19, 22.93], [-1.8, 7.94, 23.0], [-4.18, 6.01, 23.17], [-0.19, 0.1, 20.91], [-7.18, 1.29, 20.82], [-3.25, 7.01, 20.89], [-6.52, 3.9, 31.37], [-3.57, 2.87, 31.38], [-5.93, 0.83, 31.38], [-3.87, 4.41, 29.3], [-2.09, 2.36, 29.3], [-4.75, 1.85, 29.29], [-6.52, 3.9, 27.19], [-3.57, 2.87, 27.2], [-5.94, 0.82, 27.2], [-3.85, 4.41, 25.14], [-2.08, 2.37, 25.13], [-4.74, 1.82, 25.12], [-6.53, 3.85, 23.14], [-3.52, 2.88, 23.09], [-5.87, 0.81, 22.98], [-3.98, 4.56, 21.15], [-2.04, 2.75, 20.89], [-4.57, 2.06, 20.87], [-1.2, 4.92, 31.37], [-5.34, -2.25, 31.38], [-0.61, 1.85, 31.38], [-5.64, -0.71, 29.3], [-3.87, -2.77, 29.3], [-6.52, -3.27, 29.29], [-1.2, 4.92, 27.19], [-5.34, -2.25, 27.2], [-0.61, 1.85, 27.2], [-5.63, -0.7, 25.12], [-3.88, -2.75, 25.15], [-6.54, -3.28, 25.12], [-1.19, 4.96, 22.99], [-5.4, -2.22, 23.09], [-0.67, 1.82, 23.03], [-5.46, -0.75, 20.83], [-4.05, -2.95, 21.13], [-6.54, -3.51, 21.03]], "relaxed_positions_A": [[-3.55, -2.06, 7.02], [-5.32, -1.03, 9.8], [-3.55, -2.05, 12.7], [-5.33, -1.07, 15.41], [-3.51, -2.1, 18.21], [-5.32, 1.01, 7.02], [-7.1, 2.05, 9.8], [-5.32, 1.02, 12.7], [-7.08, 2.09, 15.43], [-5.35, 0.93, 18.03], [-1.77, 1.01, 7.02], [-3.55, 2.05, 9.8], [-1.77, 1.02, 12.7], [-3.49, 2.04, 15.39], [-1.78, 0.97, 18.38], [-3.55, 4.08, 7.02], [-5.32, 5.12, 9.8], [-3.55, 4.1, 12.7], [-5.31, 5.09, 15.49], [-3.46, 3.99, 18.12], [-7.1, 4.08, 7.02], [-7.1, -4.1, 9.8], [-7.1, 4.1, 12.7], [-7.06, -4.12, 15.55], [-6.84, 3.96, 18.68], [-7.1, -2.06, 7.02], [-1.77, 5.12, 9.8], [-7.1, -2.05, 12.7], [-1.73, 5.14, 15.47], [-7.12, -2.03, 18.37], [-1.77, 7.16, 7.02], [-1.77, -1.03, 9.8], [-1.77, 7.17, 12.7], [-1.78, -1.01, 15.46], [-1.75, 7.24, 18.16], [-3.03, -0.16, 31.16], [-1.85, 8.03, 31.18], [-4.21, 5.99, 31.17], [-0.37, 0.35, 29.09], [-7.47, 1.37, 29.09], [-3.03, 7.01, 29.09], [-3.03, -0.16, 26.99], [-1.84, 8.03, 27.0], [-4.21, 5.98, 27.0], [-0.38, 0.34, 24.89], [-7.45, 1.35, 24.87], [-3.04, 7.03, 24.91], [-3.02, -0.14, 22.69], [-1.88, 8.02, 22.78], [-4.26, 6.03, 22.88], [-0.1, 0.0, 20.6], [-7.05, 1.34, 20.49], [-3.35, 7.11, 20.6], [-6.58, 3.94, 31.16], [-3.62, 2.91, 31.18], [-5.98, 0.87, 31.17], [-3.92, 4.45, 29.09], [-2.14, 2.4, 29.09], [-4.8, 1.89, 29.09], [-6.58, 3.94, 26.99], [-3.62, 2.91, 27.0], [-5.99, 0.86, 27.0], [-3.88, 4.45, 24.9], [-2.13, 2.42, 24.9], [-4.77, 1.85, 24.87], [-6.57, 3.85, 22.92], [-3.56, 2.93, 22.78], [-5.9, 0.83, 22.72], [-4.04, 4.67, 20.78], [-2.05, 2.83, 20.59], [-4.51, 2.11, 20.49], [-1.26, 4.96, 31.16], [-5.39, -2.21, 31.18], [-0.66, 1.89, 31.17], [-5.7, -0.67, 29.09], [-3.92, -2.72, 29.09], [-6.58, -3.23, 29.09], [-1.26, 4.96, 26.99], [-5.39, -2.21, 27.0], [-0.67, 1.89, 27.0], [-5.69, -0.67, 24.88], [-3.94, -2.72, 24.92], [-6.58, -3.24, 24.9], [-1.25, 5.05, 22.71], [-5.45, -2.22, 22.82], [-0.7, 1.91, 22.8], [-5.46, -0.71, 20.51], [-4.21, -2.96, 20.81], [-6.61, -3.65, 20.7]], "largest_force_eV_per_A": 0.03}, "run_times": ["structure search with the learned potential PET-MAD and D3 (89 atoms): 105 s on 16 vCPUs (AMD EPYC).", "r²SCAN+rVV10 relaxation of a slab in our DFT code, 5 runs (35 to 89 atoms): 43 to 443 s each on 16 vCPUs (AMD EPYC, Intel Xeon).", "r²SCAN+rVV10 single point of a slab in our DFT code, 5 runs (35 to 89 atoms): 44 to 218 s each on 16 vCPUs (AMD EPYC, Intel Xeon)."]}